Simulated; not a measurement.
{"title": "On bare rutile SnO₂(110), CCl₄ hands one Cl to one Sn atom, while the rest of it bonds to an O atom", "sort": "barrier of a ligand's transfer to an oxide", "process": "A model of a step in thermal atomic layer etching. Materials and reagents are varied systematically, so this pair needn't be a known or workable etch.", "equation": "O* + CCl₄ → O–CCl₃* + Cl*", "notation": "A star marks what is bound to the surface. Each gas is the one written molecule, though some would condense or form dimers, as those of Al and Ga do strongly.", "surface": "bare rutile SnO₂(110). The reacting atom is one of the top Sn atoms, chosen for its low coordination. It starts with 5 O as neighbours. Only paths that hand the ligand to that atom were searched.", "series": [{"series": "On oxides, CCl₄ hands one Cl to a metal atom, while the rest of it bonds to an O atom", "what_changes": "the surface", "here": "bare rutile SnO₂(110)"}, {"series": "On the (110) face of a rutile dioxide, CCl₄ hands one Cl to a metal atom, while the rest of it bonds to an O atom", "what_changes": "the compound", "here": "SnO₂"}, {"series": "On bare rutile SnO₂(110), a reagent hands one Cl to one Sn atom, while the rest of it bonds to an O atom", "what_changes": "the reagent", "here": "CCl₄"}, {"series": "On bare rutile SnO₂(110), a compound of C hands one Cl to one Sn atom, while the rest of it bonds to an O atom", "what_changes": "the ligands that stay", "here": "CCl₄"}], "method": {"slab": "The slab was cut from the bulk crystal, with 4 trilayers, of which the lowest 2 are held. Its back is bare and relaxed. For this record DFT relaxed all but the 72 held atoms of the slab's 144 (Sn₄₈O₉₆), in a periodic cell of 11.71 by 11.71 Å at 70° (1.29 nm²) that is 30 Å high.", "dft": "Plane-wave PAW DFT, with a cutoff of 540 eV (around which the plane waves fade out), the Γ point alone, Gaussian smearing of 0.02 eV and a dipole correction. Each gas is one molecule in a box, at the same cutoff. Structures were converged on r²SCAN+rVV10's own forces, to 0.03 eV/Å unless a doubt says otherwise, by our optimiser, in which a learned potential only chooses the next point. Each energy is then a single point with a search for lower electronic states, magnetic ones included. The values in HSE06-D3(BJ), rev-vdW-DF2 and RPBE are such single points on r²SCAN+rVV10's structures, and not those methods' own minima or saddles. RPBE has no dispersion term, so can put a state that dispersion binds, as it does a large adsorbed molecule, far too high.", "search": "Paths were searched with the potential PET-MAD (PET-MAD-S 1.6, learned from r²SCAN without spin), with D3(BJ) added. From 32 choices of reacting atoms it relaxed 188 poses with the bonds half made, tried to climb from 3 of them to saddles, and drove the bonds from 20 other starts, and found 15 paths, repeats included. The choices were of these sorts: C goes to a bridging O that isn't bonded to that Sn atom; C goes to a bridging O of the same Sn atom. One of the lowest paths was then tried in the DFT run that was kept. Each saddle has a negative curvature in DFT, and was followed down on both sides. A lower path, or another reaction altogether, may exist. Any barrier between the gas and the path's start wasn't searched for in DFT.", "zero_point_terms": "They are harmonic, from the vibrations of 14 atoms at and around the reacting bonds, with all the others held.", "warnings": "The optimiser's points go through the program's interface for dynamics, which can warn of a trajectory's energy whenever the search jumps to an unrelated structure. A real change of electronic state at a given structure shows against its single point, and is then listed as a doubt."}, "known_errors": ["This sort of step hasn't been checked against measurements on surfaces.", "A search with twice the effort and another seed led DFT to a highest saddle or a product over 0.1 eV lower in 8 of 28 repeated cases (by up to 1.19 eV), and to another sort of outcome in 3. On bare oxides alone, it found a lower one in 4 of 7. A finer k-mesh changed 14 cases' energies by 0.003 eV on average (0.4% of their mean size), and by at most 0.01.", "Molecules and crystals passed our check of the changes between like cases, against measured or tabulated enthalpies, which include the vibrations that these energies lack. r²SCAN+rVV10's mean errors, with their shares of the enthalpies' mean size, were 0.17 eV (5%) for 19 sublimations of halides, 0.10 eV (9%) for 13 gaseous dimers and adducts, 0.31 eV (33%) for 9 gas reactions that each exchange two to four F for Cl (half of it from InF₃ alone) and 0.33 eV (35%) for 4 reactions that form gaseous acetylacetonates. In the first two groups its values mostly lie above the enthalpies. On r²SCAN+rVV10's structures the four shares were 4, 8, 50 and 52% in HSE06-D3(BJ); 11, 10, 39 and 46% in rev-vdW-DF2; 43, 42, 41 and 53% in RPBE; 4, 5, 35 and 24% in ωB97M-V.", "Energies are electronic ones, extrapolated to no smearing, with no zero-point, thermal or entropy terms and no spin–orbit coupling. They hold for this slab and coverage, and the slab's size wasn't varied for this case.", "Products in which the halogen has also taken the site of one of the surface's O weren't sought, so the series leave out the few that turned up. "], "doubts": ["Binding on this face changes with the number of layers. On the bare slab, split water is bound about 0.1 eV (6%) more weakly than with five or six.", "Some of these results are doubtful; see the notes after them."], "reacting_bonds": {"site_and_mechanism": "C goes to a bridging O that isn't bonded to that Sn atom", "bonds_to_form": ["Cl147–Sn116", "C145–O140"], "bonds_to_break": ["C145–Cl147"]}, "outcome": "One saddle was found on the path. The path goes by way of an ion pair: in intermediate 1, CCl₃ is held as a cation, with a Bader charge of +0.8.", "values": [{"quantity": "barrier, for a part of the step"}, {"quantity": "saddle's energy from the gas, for a part of the step"}, {"quantity": "reverse barrier, for a part of the step, with further reactions"}, {"quantity": "largest rise, for a part of the step"}, {"quantity": "adsorption energy", "definition": "The energy of the adsorbed complex less that of the reactants apart. It's negative where the gas binds, before it reacts. Only places near the reacting sites were searched.", "eV": {"r²SCAN+rVV10": -0.94, "HSE06-D3(BJ)": -0.93, "rev-vdW-DF2": -0.72, "RPBE": 0.36}, "agreement": "The slab's 3 methods with dispersion agree on the sign, and span 0.22 eV, or 23% of r²SCAN+rVV10's value. RPBE, without dispersion, has the opposite sign to r²SCAN+rVV10.", "zero_point_term_to_add_eV": {"r²SCAN+rVV10": 0.02}}, {"quantity": "reaction energy, with further reactions"}, {"quantity": "reaction energy to the lowest product found", "definition": "The same equation's energy, to the lowest product of a separate search over sites and conformers, which a learned potential proposed and DFT relaxed. No path to that product was calculated. This case's series take this value. Its route or site: C goes to a bridging O that isn't bonded to that Sn atom. In it Sn116 is bonded to O127, O134, O128, O133, O104 and Cl147; O139 is bonded to C145, Sn126 and Sn121; C145 is bonded to O139, Cl146, Cl149 and Cl148; Cl147 is bonded to Sn116.", "eV": {"r²SCAN+rVV10": -2.59, "HSE06-D3(BJ)": -2.7, "rev-vdW-DF2": -2.15, "RPBE": -1.0}, "agreement": "The slab's 3 methods with dispersion agree on the sign, and span 0.55 eV, or 21% of r²SCAN+rVV10's value. RPBE, without dispersion, has the same sign as r²SCAN+rVV10."}], "notes": ["Where two minima follow each other on the path, the saddle between them wasn't located. They can differ in conformation or in bonding.", "The first search's path had its top at -0.44 eV from the reactants apart in r²SCAN+rVV10, and a saddle at which none of the step's bonds was clearly changing. So the search was repeated from another seed. That gave a path whose saddles and end reach -0.44 eV, and whose reaction energy is -3.61 eV. It may have had no saddle, or a higher start. It was less sound or not clearly better, so this record gives the first. The first's reaction energy is -3.61 eV.", "No rate is given, since the barrier or the vibrations that were calculated don't support one."], "states": {"about": "All of these are r²SCAN+rVV10's, unless a key names another method. An atom's number is its place in the cell, and a bonded neighbour is any atom within about 1.3 times the sum of the covalent radii, which at a saddle can be a mere contact. Energies count from the surface before the step, with any arriving gas far away. An imaginary wavenumber is from DFT's curvature along a direction that the optimiser's model gave, so its size is a lower limit. Stiff vibrations are the harmonic ones above 1300 cm⁻¹, of the atoms around the reacting bonds alone. A slab's gap and edges are those of the whole thin slab at its k-points, surface states and underside included, so they aren't the material's own. Where a molecule has no bound empty level, its LUMO is a state of its box. The dipole is the whole cell's, and is positive where its positive end is on top. A bond is called parted once it's over a fifth longer than at first, so its atoms can still be bonded neighbours.", "in_order": [{"state": "the surface before the step", "is": "a minimum", "bonded_neighbours_Å": {"Sn116": "O104 1.98, O127 2.05, O128 2.05, O134 2.05, O133 2.05", "O140": "Sn121 1.98, Sn122 1.98"}, "bader_charges_e": {"Sn116": 2.53, "O140": -1.22}, "gap_eV": {"r²SCAN+rVV10": 1.44, "HSE06-D3(BJ)": 2.43}, "band_edges_from_the_vacuum_eV": {"r²SCAN+rVV10": {"highest_filled": -7.84, "lowest_empty": -6.4}, "HSE06-D3(BJ)": {"highest_filled": -8.65, "lowest_empty": -6.22}}, "dipole_e_Å": -0.02}, {"state": "the arriving gas", "is": "a molecule of CCl₄", "lengths_Å": {"C145–Cl147": 1.77}, "bonded_neighbours_Å": {"C145": "Cl149 1.77, Cl148 1.77, Cl147 1.77, Cl146 1.77", "Cl147": "C145 1.77"}, "bader_charges_e": {"C145": 0.54, "Cl147": -0.13}, "homo_lumo_gap_eV": {"r²SCAN+rVV10": 5.31, "HSE06-D3(BJ)": 6.55}}, {"state": "the adsorbed complex", "is": "a minimum off the path, the lowest that was found with the gas whole, which may lie at another site", "energy_eV": -0.94, "lengths_Å": {"C145–Cl147": 1.75, "Cl149–Sn115": 2.81, "Cl146–O143": 2.77}, "bonded_neighbours_Å": {"Sn115": "O103 2.02, O127 2.05, O133 2.05, O138 2.06, O132 2.06, Cl149 2.81", "O143": "Sn125 1.99, Sn124 1.99", "C145": "Cl148 1.75, Cl146 1.75, Cl147 1.75, Cl149 1.87", "Cl146": "C145 1.75", "Cl147": "C145 1.75", "Cl149": "C145 1.87, Sn115 2.81"}, "bader_charges_e": {"Sn115": 2.54, "O143": -1.23, "C145": 0.5, "Cl146": -0.07, "Cl147": -0.1, "Cl149": -0.21, "sum over the atoms from the gas": 0.05}, "gap_eV": {"r²SCAN+rVV10": 1.48, "HSE06-D3(BJ)": 2.48}, "dipole_e_Å": 0.39, "other_bonds_since_the_reactants": "Sn115–Cl149 formed"}, {"state": "the path's start", "is": "a minimum", "energy_eV": -0.88, "lengths_Å": {"Cl147–Sn116": 2.86, "C145–O140": 3.6, "C145–Cl147": 1.85}}, {"state": "intermediate 1", "is": "a minimum", "energy_eV": -0.54, "lengths_Å": {"Cl147–Sn116": 2.43, "C145–O140": 3.18, "C145–Cl147": 2.97}}, {"state": "the saddle", "is": "a saddle", "energy_eV": -0.44, "lengths_Å": {"Cl147–Sn116": 2.4, "C145–O140": 2.93, "C145–Cl147": 3.76}, "angles_deg": {"C145–Cl147–Sn116": 119, "Cl147–C145–O140": 62}, "imaginary_wavenumber_per_cm": 32, "bonded_neighbours_Å": {"Sn116": "O128 2.08, O127 2.08, O133 2.08, O134 2.09, O104 2.10, Cl147 2.40", "O140": "Sn122 2.00, Sn121 2.00", "C145": "Cl149 1.63, Cl148 1.65, Cl146 1.66", "Cl147": "Sn116 2.40"}, "bader_charges_e": {"Sn116": 2.53, "O140": -1.25, "C145": 0.49, "Cl147": -0.63, "sum over the atoms from the gas": 0.14}, "gap_eV": {"r²SCAN+rVV10": 0.83, "HSE06-D3(BJ)": 1.71}, "dipole_e_Å": 1.31}, {"state": "the path's end", "is": "a minimum", "energy_eV": -3.61, "lengths_Å": {"Cl147–Sn116": 2.39, "C145–O140": 1.24, "C145–Cl147": 3.26}, "stiff_vibrations_per_cm": [1546], "bonded_neighbours_Å": {"Sn116": "O127 2.07, O128 2.07, O104 2.10, O133 2.11, O134 2.11, Cl147 2.39", "O140": "C145 1.24, Sn121 2.41, Sn122 2.41", "C145": "O140 1.24, Cl149 1.68, Cl146 1.68", "Cl147": "Sn116 2.39"}, "bader_charges_e": {"Sn116": 2.52, "O140": -1.25, "C145": 1.29, "Cl147": -0.61, "sum over the atoms from the gas": 0.09}, "gap_eV": {"r²SCAN+rVV10": 1.41, "HSE06-D3(BJ)": 2.39}, "dipole_e_Å": 0.39, "other_bonds_since_the_reactants": "Sn119–Cl148 formed, and Sn121–O140, Sn122–O140 and C145–Cl148 parted"}]}, "structures": {"about": "Positions in Å of the reacting groups and the atoms that hold them, with the vacuum along +z. The minima and saddles are r²SCAN+rVV10's. The slab is periodic in its plane, so two bonded atoms may be printed a cell apart.", "the path's start": "O104 12.41 4.57 15.37; Sn116 12.39 4.60 17.38; Sn119 16.24 -0.90 17.31; Sn121 13.01 0.92 17.70; Sn122 15.63 2.76 17.70; O127 10.34 4.69 17.49; O128 13.01 6.56 17.49; O133 11.80 2.65 17.62; O134 14.43 4.49 17.62; O140 14.35 1.80 18.86; C145 12.83 3.97 21.30; Cl146 12.44 4.53 22.93; Cl147 12.00 5.16 20.17; Cl148 12.17 2.37 21.03; Cl149 14.56 4.04 21.03", "the saddle": "O104 12.41 4.58 15.43; Sn116 12.40 4.58 17.53; Sn119 16.26 -0.93 17.30; Sn121 13.00 0.92 17.67; Sn122 15.63 2.76 17.62; O127 10.32 4.68 17.50; O128 13.03 6.57 17.49; O133 11.78 2.60 17.49; O134 14.49 4.48 17.48; O140 14.32 1.86 18.84; C145 14.69 2.22 21.73; Cl146 13.73 3.27 22.59; Cl147 12.41 4.60 19.92; Cl148 14.14 0.68 21.48; Cl149 16.07 2.76 21.04", "the path's end": "O104 12.41 4.58 15.43; Sn116 12.40 4.59 17.53; Sn119 16.26 -0.93 17.53; Sn121 12.88 0.82 17.48; Sn122 15.78 2.85 17.48; O127 10.33 4.66 17.51; O128 13.05 6.55 17.51; O133 11.82 2.57 17.49; O134 14.50 4.44 17.49; O140 14.33 1.83 19.12; C145 14.33 1.83 20.35; Cl146 13.16 1.01 21.23; Cl147 12.48 4.47 19.91; Cl148 16.17 -0.81 19.91; Cl149 15.50 2.64 21.24"}, "notes_on_the_results": {"doubts": ["C145–Cl147 parted between the path's start and intermediate 1, where no saddle was located, so the saddles given are those of other parts of the step.", "By the path's end, Sn119–Cl148 formed, and C145–Cl148 parted too. The equation doesn't show that, and the energies include it."]}, "run_times": ["search for a molecule's low forms with the learned potential OrbMol-v2 (5 atoms): 11 s on 8 vCPUs (Intel Xeon).", "search for the step's paths with the learned potential PET-MAD and D3(BJ), 2 runs (149 atoms): 4,480 to 10,752 s each on 16 vCPUs (AMD EPYC).", "r²SCAN+rVV10 relaxation, with the learned potential PET-MAD choosing the steps, 7 runs (144 to 149 atoms): 53 to 429 s each on 16 vCPUs (AMD EPYC, Intel Xeon).", "r²SCAN+rVV10 single point, with a search for lower electronic states, 15 runs (144 to 149 atoms): 74 to 621 s each on 16 vCPUs (AMD EPYC, Intel Xeon).", "r²SCAN+rVV10 relaxation of a molecule in the DFT code, with the learned potential PET-MAD choosing the steps (5 atoms): 22 s on 8 vCPUs (AMD EPYC).", "r²SCAN+rVV10 single point of a molecule in the DFT code, with a search for lower electronic states (5 atoms): 18 s on 8 vCPUs (AMD EPYC).", "r²SCAN+rVV10 search for saddles and their ends in the DFT code, with the learned potential PET-MAD choosing the steps, 2 runs (149 atoms): 603 to 617 s each on 16 vCPUs (AMD EPYC).", "search for the lowest product with the learned potential PET-MAD and D3(BJ) (149 atoms): 479 s on 16 vCPUs (Intel Xeon).", "rev-vdW-DF2 single point, with a search for lower electronic states, 2 runs (144 to 149 atoms): 103 to 144 s each on 16 vCPUs (AMD EPYC, Intel Xeon).", "RPBE single point, with a search for lower electronic states, 2 runs (144 to 149 atoms): 99 to 126 s each on 16 vCPUs (Intel Xeon).", "HSE06-D3(BJ) single point, with a search for lower electronic states, 2 runs (144 to 149 atoms): 542 to 645 s each on 16 vCPUs (Intel Xeon, Intel Xeon Platinum 8488C).", "ωB97M-V single point, with a search for lower electronic states (149 atoms): 3,024 s on 16 vCPUs (Intel Xeon).", "rev-vdW-DF2 single point of a molecule in the DFT code, with a search for lower electronic states (5 atoms): 24 s on 8 vCPUs (AMD EPYC).", "RPBE single point of a molecule in the DFT code, with a search for lower electronic states (5 atoms): 11 s on 8 vCPUs (AMD EPYC).", "HSE06-D3(BJ) single point of a molecule in the DFT code, with a search for lower electronic states (5 atoms): 26 s on 8 vCPUs (AMD EPYC).", "rev-vdW-DF2 single points on 3 structures in the DFT code, with a search for lower electronic states, 2 runs (149 atoms): 386 to 415 s each on 16 vCPUs (Intel Xeon).", "RPBE single points on 3 structures in the DFT code, with a search for lower electronic states, 2 runs (149 atoms): 140 to 223 s each on 16 vCPUs (AMD EPYC).", "HSE06-D3(BJ) single points on 3 structures in the DFT code, with a search for lower electronic states, 2 runs (149 atoms): 1,101 to 1,593 s each on 16 vCPUs (AMD EPYC, Intel Xeon 6975P-C).", "r²SCAN+rVV10 force constants by finite differences in the DFT code, 6 runs (144 to 149 atoms): 731 to 2,248 s each on 16 vCPUs (AMD EPYC, Intel Xeon, Intel Xeon 6975P-C, Intel Xeon Platinum 8375C).", "r²SCAN+rVV10 force constants by finite differences in the DFT code (5 atoms): 120 s on 8 vCPUs (AMD EPYC)."]}